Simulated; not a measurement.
{"formula": "Ca2HfS4", "space_group": "Pbam", "property": "Bader charges", "method": {"name": "r²SCAN, with Bader's analysis of the density", "program": "our DFT code", "known_error": "In our tests on over 100 crystals, our DFT code's and VASP's mean charges of an element differed by 0.01 e in the median, and by about 0.3 e at most, in perchlorates, where our DFT code's match a calculation with all the electrons."}, "notes": ["Sites are numbered by element in the order of the structure's list, and are given only where an element's atoms differ by 0.05 e or more.", "A Bader charge is not an oxidation state: in a salt it's usually smaller, and in an alloy it also counts how the atoms share the space.", "Our own script averages the atoms' charges, and gives any maximum of the density on a bond between two like atoms of a non-metal or metalloid to those atoms.", "The values leave out spin–orbit coupling.", "The remaining notes are on the crystal's structure and ground state.", "The gap in r²SCAN is typically 20 to 30% too narrow, by our tests."], "caution": "The crystal's structure or ground state is in some doubt; see the notes after the results.", "structure": {"cell": {"a": 6.993, "b": 11.729, "c": 3.864}, "sites": [["Ca", "4g", 0.0939, 0.3171, 0], ["Hf", "2b", 0, 0, 0.5], ["S", "4g", 0.2357, 0.0458, 0], ["S", "4h", 0.1208, 0.7979, 0.5]], "relaxed_in": "r²SCAN", "starting_structure": "a calculated one from the Alexandria database"}, "values": {"mean_charges_e": {"Ca": 1.53, "Hf": 2.3, "S": -1.34}, "charges_of_unlike_sites_e": {"S1": -1.31, "S2": -1.37}, "mean_basin_volumes_Å3": {"Ca": 13.6, "Hf": 12.4, "S": 29.7}}, "ground_state": {"method": "r²SCAN", "program": "our DFT code", "energy_above_hull_meV_per_atom": 24, "magnetic_order": "none"}, "notes_on_the_results": {"notes": ["The remaining notes are on the crystal's structure and ground state.", "Another structure of this formula, one built by analogy with a form of Sc₂HfS₄, in space group Cmmm, lies 20 meV per atom below the crystal."]}, "run_times": {"this_property": ["Our DFT code, r²SCAN single point with Bader charges (14 atoms, 120 k-points): 29 s on 4 vCPUs (AMD EPYC)."]}}